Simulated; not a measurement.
{"material": "AlN with Fe on 8.33% of the cation sites, stress-free", "series": ["AlN with 4 X on cation sites, in a cell of 48 formula units, stress-free: the element X changes", "AlN with n Fe on cation sites, in a cell of 48 formula units, stress-free: the number n changes"], "method": "Plane-wave PAW DFT in our DFT code, with static nuclei, in a neutral periodic cell of 48 formula units, Al44Fe4N48. Structures were searched with the learned potential PET-MAD, which also proposed the steps, and relaxed on r²SCAN+rVV10's forces at the k-point (¼, ¼, ¼). Values in r²SCAN, PBEsol and LDA are each relaxed again in that functional, on its own lattice, and HSE06's are single points on the r²SCAN+rVV10 structures. Energies, gaps and charges are taken on four k-points that include Γ, after a search for lower electronic states, which also tries spin in the main method, and in the others if the gap is narrow. A gap is between the last filled and the first empty level there, a defect's included. The smooth cutoff is centred at 570 eV, or 510 eV in HSE06. The cell's size and c/a are free, and it keeps its hexagonal or cubic shape. The cations are in one fixed quasi-random arrangement. The moments of Fe start high and parallel, and there is no Hubbard U. The search for lower states seldom changes that order, though opposed moments can lie lower, and by unlike amounts in different structures. Coordinations are Hoppe's effective ones, with their weighted bond lengths. The layered structure is the wurtzite's own cell, relaxed with each column's mean buckling held at zero, so it needn't be a minimum. Rock salt and zinc blende have a quasi-random arrangement of their own. Two cells' levels are lined up by the mean electrostatic potential at their N atoms. There is no vibrational, surface or interface energy.", "known_errors": ["The checks against measurements give mean differences, for r²SCAN+rVV10 unless another method is named. Our marks were set beforehand. A value's is in brackets, and changes between compositions or stresses have to be within 50% of their size, with 80% going the right way.", "The lattice constant a, against AlScN and GaScN films: 0.8% off on 13 values (mark 1%); the changes are 31% off; 9 of 9 go the right way. This met our marks.", "The ratio c/a, against AlScN, AlBN, GaScN and ZnMgO films: 0.9% off on 20 values (mark 1.5%); the changes are 33% off; 12 of 12 go the right way. This met our marks.", "The HSE06 gap, against AlScN, AlBN, AlYN and ZnMgO films: 12% off on 13 values (mark 10%); the changes are 39% off; 7 of 8 go the right way. This missed our marks.", "The dopant's share past which rock salt is lower than wurtzite, against where it first appears in films: 33% off on 4 values (mark 25%). This missed our marks. It's 49% against 35 to 40% in AlScN, 37% against 58% in ZnMgO, and 19% against 30% in AlCrN.", "Other dopants weren't checked, nor the effects of vacancies or strain.", "VASP's r²SCAN+rVV10 differs by 1% on 7 energies (of 339 meV per formula unit on average).", "In undoped crystals, on 33 energies (of 350 meV per formula unit on average), the differences from the RPA are 3% for r²SCAN+rVV10, 5% for r²SCAN, 9% for PBEsol, 6% for LDA and 4% for HSE06.", "A doped cell's stress-free phases are searched twice, the second time harder. So a lower form may remain.", "Another quasi-random arrangement of the dopants changed 36 energies between phases by 5% on average, and 27 meV per formula unit at most."], "doubts": ["Some of these results are doubtful; see the notes after them."], "energy_over_the_wurtzite_phase_meV_per_formula_unit": {"layered hexagonal (held flat)": {"r²SCAN+rVV10": 208.1, "r²SCAN": 218.2, "PBEsol": 160.2, "LDA": 138.8, "HSE06": 207.1, "methods_agree_on_the_sign": "yes"}, "rock salt": {"r²SCAN+rVV10": 305.6, "r²SCAN": 348.5, "PBEsol": 159.7, "LDA": 103.8, "HSE06": 297.6, "methods_agree_on_the_sign": "yes"}, "zinc blende": {"methods_agree_on_the_sign": "yes"}}, "lowest_of_these": {"r²SCAN+rVV10": "wurtzite", "r²SCAN": "wurtzite", "PBEsol": "wurtzite", "LDA": "wurtzite", "HSE06": "wurtzite"}, "changes": {"from": "AlN, stress-free", "the layered hexagonal (held flat) phase's energy over the wurtzite phase's, in meV per formula unit": {"r²SCAN+rVV10": -9.3, "r²SCAN": -9.2, "PBEsol": -24.5, "LDA": -42.4, "HSE06": -8.8, "methods_agree_on_the_sign": "yes"}, "the rock salt phase's energy over the wurtzite phase's, in meV per formula unit": {"r²SCAN+rVV10": 4.7, "r²SCAN": 6.3, "PBEsol": -49.0, "LDA": -90.2, "HSE06": 7.2, "methods_agree_on_the_sign": "no"}, "the zinc blende phase's energy over the wurtzite phase's, in meV per formula unit": {"methods_agree_on_the_sign": "yes"}, "the wurtzite phase's gap, in eV": {"r²SCAN+rVV10": -3.35, "r²SCAN": -3.36, "PBEsol": -3.52, "LDA": -4.05, "HSE06": -2.56, "methods_agree_on_the_sign": "yes"}, "the wurtzite phase's last filled and first empty levels, in eV": {"HSE06": [0.68, -1.88]}}, "phases": {"wurtzite": {"search": "PET-MAD relaxed 51 starts, of which 51 kept this phase, and r²SCAN+rVV10 refined 2.", "r²SCAN+rVV10": {"a_A": 3.114, "c_A": 4.99, "c_over_a": 1.602, "mean_u": 0.3816, "least_and_most_buckling_of_a_column_A": [0.55, 0.6], "volume_per_cation_site_A3": 20.96, "by_element": {"Al": {"coordination": 4.0, "bond_A": 1.89, "bader_charge_e": 2.5}, "Fe": {"coordination": 4.0, "bond_A": 1.96, "bader_charge_e": 1.53}, "N": {"coordination": 4.0, "bond_A": 1.895, "bader_charge_e": -2.42}}, "moment_muB": 20.0}, "r²SCAN": {"a_A": 3.118, "c_A": 4.996}, "PBEsol": {"a_A": 3.121, "c_A": 4.998}, "LDA": {"a_A": 3.096, "c_A": 4.958}, "gap_eV": {"r²SCAN+rVV10": 1.54, "r²SCAN": 1.54, "PBEsol": 0.59, "LDA": 0.37, "HSE06": 3.07}}, "layered hexagonal (held flat)": {"r²SCAN+rVV10": {"a_A": 3.301, "c_A": 4.158, "c_over_a": 1.259, "mean_u": 0.5, "least_and_most_buckling_of_a_column_A": [0.0, 0.0], "volume_per_cation_site_A3": 19.62, "by_element": {"Al": {"coordination": 4.7, "bond_A": 1.947, "bader_charge_e": 2.53}, "Fe": {"coordination": 4.8, "bond_A": 2.016, "bader_charge_e": 1.57}, "N": {"coordination": 4.7, "bond_A": 1.951, "bader_charge_e": -2.45}}, "moment_muB": 20.0}, "r²SCAN": {"a_A": 3.305, "c_A": 4.164}, "PBEsol": {"a_A": 3.313, "c_A": 4.135}, "LDA": {"a_A": 3.289, "c_A": 4.082}, "gap_eV": {"r²SCAN+rVV10": 0.7, "r²SCAN": 0.72, "PBEsol": 0.19, "LDA": 0.0, "HSE06": 2.08}, "last_filled_and_first_empty_levels'_shifts_from_the_wurtzite_phase_eV": {"HSE06": [0.69, -0.31]}}, "rock salt": {"search": "PET-MAD relaxed 51 starts, of which 51 kept this phase, and r²SCAN+rVV10 refined 2.", "r²SCAN+rVV10": {"a_A": 4.056, "volume_per_cation_site_A3": 16.68, "by_element": {"Al": {"coordination": 6.0, "bond_A": 2.022, "bader_charge_e": 2.54}, "Fe": {"coordination": 6.0, "bond_A": 2.084, "bader_charge_e": 1.54}, "N": {"coordination": 6.0, "bond_A": 2.027, "bader_charge_e": -2.46}}, "moment_muB": 16.0}, "r²SCAN": {"a_A": 4.061}, "PBEsol": {"a_A": 4.051}, "LDA": {"a_A": 4.003}, "gap_eV": {"r²SCAN+rVV10": 0.79, "r²SCAN": 0.8, "PBEsol": 0.04, "LDA": 0.0, "HSE06": 1.91}, "last_filled_and_first_empty_levels'_shifts_from_the_wurtzite_phase_eV": {"HSE06": [0.53, -0.63]}}, "zinc blende": {"search": "PET-MAD relaxed 51 starts, of which 51 kept this phase, and r²SCAN+rVV10 refined 2.", "r²SCAN+rVV10": {"a_A": 4.379, "volume_per_cation_site_A3": 20.99, "by_element": {"Al": {"coordination": 4.0, "bond_A": 1.891, "bader_charge_e": 2.49}, "Fe": {"coordination": 4.0, "bond_A": 1.959, "bader_charge_e": 1.5}, "N": {"coordination": 4.0, "bond_A": 1.895, "bader_charge_e": -2.41}}, "moment_muB": 20.0}, "r²SCAN": {"a_A": 4.385}, "PBEsol": {"a_A": 4.387}, "LDA": {"a_A": 4.348}, "gap_eV": {"r²SCAN+rVV10": 1.07, "r²SCAN": 1.09, "PBEsol": 0.19, "LDA": 0.28, "HSE06": 2.45}, "last_filled_and_first_empty_levels'_shifts_from_the_wurtzite_phase_eV": {"HSE06": [0.12, -0.5]}}}, "r²SCAN+rVV10_structure_of_the_wurtzite_phase": {"cell_A": [[9.343, 0.0, 0.0], [0.0, 10.789, 0.0], [0.0, 0.0, 9.979]], "fractional_positions": {"Al": "0.9996 0.0004 0.0003; 0.1662 0.2499 0.0000; 0.0004 0.1667 0.2503; 0.1657 0.4164 0.2486; 0.9989 0.0004 0.5004; 0.1653 0.2499 0.5005; 0.9999 0.1666 0.7501; 0.1646 0.4163 0.7515; 0.9995 0.5002 0.0001; 0.1659 0.7499 0.0003; 0.0006 0.6663 0.2505; 0.1659 0.9163 0.2486; 0.9986 0.5001 0.5007; 0.1652 0.7500 0.5006; 0.0001 0.6663 0.7500; 0.1650 0.9164 0.7513; 0.3331 0.9998 0.9995; 0.5002 0.2488 0.0009; 0.3325 0.1669 0.2487; 0.4999 0.4154 0.2482; 0.5014 0.2487 0.4989; 0.3323 0.1667 0.7512; 0.3322 0.5006 0.0001; 0.4999 0.7503 0.9986; 0.3323 0.6673 0.2489; 0.5001 0.9177 0.2490; 0.5003 0.7506 0.5014; 0.3323 0.6689 0.7513; 0.5009 0.9169 0.7509; 0.6672 0.0000 0.0001; 0.8335 0.2499 0.0003; 0.6672 0.1664 0.2499; 0.8345 0.4156 0.2504; 0.6682 0.0001 0.5005; 0.8335 0.2498 0.4998; 0.6678 0.1655 0.7504; 0.8346 0.4159 0.7505; 0.6679 0.5001 0.9996; 0.8340 0.7505 0.9989; 0.8339 0.9179 0.2504; 0.6688 0.4995 0.4999; 0.8344 0.7508 0.5010; 0.6673 0.6678 0.7496; 0.8339 0.9169 0.7503", "Fe": "0.3329 0.9999 0.4997; 0.5012 0.4157 0.7499; 0.3333 0.4999 0.4975; 0.6668 0.6671 0.2497", "N": "0.0001 0.0010 0.1904; 0.1661 0.2500 0.1899; 0.9996 0.1662 0.4410; 0.1601 0.4142 0.4382; 0.9999 0.0004 0.6910; 0.1664 0.2501 0.6911; 0.9998 0.1667 0.9405; 0.1659 0.4165 0.9418; 0.9995 0.5003 0.1902; 0.1659 0.7497 0.1902; 0.9994 0.6660 0.4412; 0.1603 0.9144 0.4384; 0.9997 0.4997 0.6910; 0.1657 0.7509 0.6909; 0.0000 0.6663 0.9402; 0.1658 0.9165 0.9418; 0.3327 0.0003 0.1906; 0.5000 0.2484 0.1909; 0.3327 0.1723 0.4382; 0.5065 0.4140 0.4387; 0.3325 0.9994 0.6971; 0.5002 0.2436 0.6886; 0.3331 0.1670 0.9415; 0.4999 0.4164 0.9471; 0.3329 0.5001 0.1915; 0.4947 0.7529 0.1877; 0.3333 0.6730 0.4385; 0.5061 0.9148 0.4388; 0.3268 0.5034 0.6952; 0.4996 0.7505 0.6919; 0.3328 0.6672 0.9413; 0.5006 0.9171 0.9411; 0.6672 0.0002 0.1903; 0.8340 0.2494 0.1908; 0.6678 0.1658 0.4403; 0.8338 0.4160 0.4406; 0.6674 0.9993 0.6910; 0.8334 0.2497 0.6906; 0.6669 0.1666 0.9408; 0.8337 0.4163 0.9405; 0.6677 0.4947 0.1890; 0.8391 0.7532 0.1886; 0.6672 0.6666 0.4469; 0.8336 0.9166 0.4409; 0.6727 0.5024 0.6896; 0.8344 0.7509 0.6915; 0.6670 0.6668 0.9406; 0.8335 0.9171 0.9404"}}, "notes_on_the_results": {"doubts": ["The search for electronic states lowered the layered phase by 0.10 eV a cell in LDA. The lower energy is used, but the atoms weren't relaxed again in that state.", "The cell's net moment differs between the layered phase and the wurtzite phase, at 16 against 20 μB in PBEsol and 12 against 20 μB in LDA, so the energy between them includes a change of spins.", "The search for electronic states lowered the rock salt phase by 0.05 eV a cell in r²SCAN+rVV10, 0.88 eV a cell in PBEsol and 0.45 eV a cell in HSE06. The lower energy is used, but the atoms weren't relaxed again in that state.", "In the rock salt phase our DFT code warned of unconfirmed_state.", "The cell's net moment differs between the rock salt phase and the wurtzite phase, at 16 against 20 μB in r²SCAN+rVV10, 16 against 20 μB in r²SCAN, 4 against 20 μB in PBEsol and 4 against 20 μB in LDA, so the energy between them includes a change of spins.", "The cell's net moment differs between the zinc blende phase and the wurtzite phase, at 18 against 20 μB in LDA, so the energy between them includes a change of spins."]}, "run_times": ["one phase's search with PET-MAD, and its r²SCAN+rVV10 relaxations in our DFT code, 6 runs (96 atoms): 129 to 294 s each on 8 vCPUs (AMD EPYC, AMD EPYC 9755, Intel Xeon).", "one route's r²SCAN+rVV10 relaxations and elastic bands in our DFT code, with starts and steps from PET-MAD (96 atoms): 838 s on 8 vCPUs (AMD EPYC 9755).", "r²SCAN+rVV10 single points in our DFT code, with a search for lower electronic states and Bader charges (96 atoms): 2,059 s on 8 vCPUs (AMD EPYC 9755).", "the phases, bands and saddle relaxed again in r²SCAN, in our DFT code, with steps from PET-MAD (96 atoms): 531 s on 8 vCPUs (AMD EPYC 9755).", "r²SCAN single points in our DFT code, with a search for lower electronic states (96 atoms): 1,547 s on 8 vCPUs (AMD EPYC 9755).", "the phases, bands and saddle relaxed again in PBEsol, in our DFT code, with steps from PET-MAD (96 atoms): 1,762 s on 8 vCPUs (AMD EPYC 9755).", "PBEsol single points in our DFT code, with a search for lower electronic states (96 atoms): 841 s on 8 vCPUs (AMD EPYC 9755).", "the phases, bands and saddle relaxed again in LDA, in our DFT code, with steps from PET-MAD (96 atoms): 1,712 s on 8 vCPUs (AMD EPYC 9755).", "LDA single points in our DFT code, with a search for lower electronic states (96 atoms): 694 s on 8 vCPUs (AMD EPYC 9755).", "HSE06 single points in our DFT code, with a search for lower electronic states (96 atoms): 86 s on one H100."]}